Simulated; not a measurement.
{"formula": "In2Sn5", "space_group": "Immm", "property": "plasma frequency and Fermi velocity", "method": {"name": "r²SCAN", "program": "The DFT code and BoltzTraP2 26.3.1", "known_error": "In our tests on 28 metals, its plasma frequencies missed the measured ones by 13% in the median and were mostly too high, most of all in the magnets Fe and FeSn, at 1.7 and 2.6 times the measured."}, "notes": ["BoltzTraP2 interpolated the bands from 2212 irreducible k-points. The sums over the Fermi surface are at 300 K, without spin–orbit coupling. The plasma frequency is Drude's, unscreened. All electrons are taken to have one mean free path λ, which isn't calculated. Correlations that make electrons heavier are left out.", "The remaining notes are on the crystal's structure and ground state.", "r²SCAN puts grey tin, the reference for Sn, about 0.1 eV per atom too far below white tin, the metal (against the real difference in Mehl et al., arXiv:2010.07168). So a metal's formation energy can be about 0.1 eV too high for each Sn atom, as our fit to measured intermetallics also finds, with a wide scatter. That changes its energy above the hull only where elemental Sn is a competing phase."], "structure": {"cell": {"a": 3.279, "b": 4.073, "c": 28.952}, "sites": [["In", "4i", 0, 0, 0.1378], ["Sn", "2a", 0, 0, 0], ["Sn", "4i", 0, 0, 0.4293], ["Sn", "4j", 0.5, 0, 0.2812]], "relaxed_in": "r²SCAN", "starting_structure": "a calculated one from the Alexandria database"}, "values": {"plasma_frequency_eV": 7.43, "rms_fermi_velocity_1e5_m_per_s": 10.7, "resistivity_times_mean_free_path_1e-16_ohm_m2": 10.3, "lowest_plasma_frequency_eV": 6.42, "highest_plasma_frequency_eV": 7.98, "resistivity_times_mean_free_path_along_best_axis_1e-16_ohm_m2": 8.81, "resistivity_times_mean_free_path_along_worst_axis_1e-16_ohm_m2": 14.5}, "ground_state": {"method": "r²SCAN", "program": "dft", "energy_above_hull_meV_per_atom": 153, "magnetic_order": "none"}, "notes_on_the_results": {"notes": ["The plasma frequency is 7.98 eV along b, 7.78 along a and 6.42 along c, with a root mean square of 7.43. On their own k-mesh, these sums have 0.51 states per eV and atom at the Fermi level.", "The resistivity times λ is 8.81 × 10⁻¹⁶ Ω m² along b, 9.29 along a and 14.5 along c, with a harmonic mean of 10.3.", "The remaining notes are on the crystal's structure and ground state.", "The crystal's relaxation began in space group C2/m with 7 atoms in the primitive cell, and ended within 0.03 Å of the higher symmetry of space group Immm."]}, "run_times": {"this_property": ["r²SCAN single point with band energies, 7 runs (7 atoms, 256 k-points): from 14 s (bands at 114 k-points) to 42 s (bands at 2,212 k-points) on 16 vCPUs, summing to 2.2 min.", "BoltzTraP2, band interpolation and Boltzmann transport, 4 runs (7 atoms): from 16 s (9 bands, 114 irreducible k-points) to 32 s (10 bands, 2,212 irreducible k-points) on 4 vCPUs (Intel Xeon), summing to 89 s.", "Together these used 42 vCPU-minutes."]}}